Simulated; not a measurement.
{"property": "formation energy and charge levels of a defect in a 2D semiconductor or insulator", "host": "monolayer MoTe₂ (2H)", "formula": "MoTe2", "defect": "Si on a site of Mo beside O on a site of Te", "symbol": "Si_Mo–O_Te", "series": ["Atoms on a site of Mo, beside O on a site of Te, in monolayer MoTe₂, with what is put in changing", "Monolayers with Si on the site of a cation beside O on the site of an anion, with the host changing"], "method": "Plane-wave PAW DFT in our DFT code, on a free-standing monolayer that repeats only in its plane, with no symmetry and no vibrations. r²SCAN+rVV10 made 105 rough relaxations in a cell of 36 sites at one k-point, from different sites, remade bonds, random moves and net spins, and from the lowest neutral shapes among 120 relaxations in a learned potential. The search had no starts from the learned potential PET-MAD. In 3,051 other cases its starts gave a neutral form over 0.1 eV (4% of a typical gap) below the other first starts' in 1.0%, and such a form of another defect in 2.4%. That test covered only neutral states. r²SCAN+rVV10 relaxed the lowest few at each charge in the main cell of 108 sites at Γ, and HSE06, which has no dispersion here, relaxed the lowest few of those, and each charge's shape at the next. r²SCAN+rVV10 also tried HSE06's lowest. rev-vdW-DF2 relaxed only r²SCAN+rVV10's lowest, or failing that HSE06's. Each of these three functionals has its own lattice, which is held. Forces were brought under 0.025 eV/Å. The charges from −2 to +2 were tried. The screened hybrid is a single point on HSE06's structure. It is r²SCAN with a share of exact exchange that follows the sheet's calculated screening, from 5% at short range to 100% at long range. Spin–orbit coupling is only in the values that name it, which are single points with any moment along the normal. Each listed charge's lowest state in the main cell was tested by our DFT code's search for lower electronic states. A charged cell is corrected to a lone defect by our own form of the dielectric-slab correction (after Komsa and others, Phys. Rev. X 4, 031044), with r²SCAN+rVV10's static polarisabilities and the far atoms' potentials.", "lab_check_and_known_error": "This kind missed its lab check for levels, sites and ionisation energies, and passed it for the type of doping. The levels were measured by tunnelling in Mo and W dichalcogenides on substrates, while these sheets are free, and are themselves uncertain by 0.1 to 0.35 eV. With spin–orbit shifts added, HSE06's one-electron levels missed 21 measured depths by 0.30 eV on average (14% of the gap, against a mark of 10%), mostly by being shallower, and ordered 87% of clearly different pairs rightly. Its charge transition levels missed 12 by 0.29 eV (15%), the screened hybrid's by 0.27 (14%), and both ordered only 55% rightly. HSE06 had the measured type of doping in 24 of 26 cases, and the site, shape or spin in 10 of 14, some of them measured on thicker crystals, and two hosts' ionisation energies missed by 3% on average. Before doubtful measurements were set aside those were 25 of 29, 10 of 15 and, for three hosts, 6%. No formation energy was checked against a measurement. In r²SCAN+rVV10, and mostly in Mo and W dichalcogenides, a cell about twice as large moved formation energies and levels by 0.02 eV on average (under 1% of the mean energy or gap), though a shallow carrier's can move by 0.2. In that functional VASP repeated 49 formation energies to 0.02 eV on average (0.7% of their mean size), and 99 levels to under 0.01 eV (0.3% of the gap). In 59 cases from across this kind, a search with three times the starts found an HSE06 state that was over 0.1 eV lower (4% of a typical gap) at 10 of 195 charges, by up to 0.85 eV, though at none in a Mo or W dichalcogenide.", "definitions": "A defect counts as named while its guests stay near their sites and no other atom leaves its own by most of a bond. Other defects of the same atoms, such as swaps, weren't searched in full. Charge transition levels are thermodynamic, between the lowest shapes and spins found at each charge, and include the weakly screened energy of charging a sheet in vacuum. Of the band gaps, only the screened hybrid's and G₀W₀'s have that energy too, so a level just beyond another method's edge (a negative depth) can be inside a free sheet's gap. The screened hybrid's depths can be a few tenths of an eV too large, as its gap is mostly wider than G₀W₀'s and lacks spin–orbit coupling. A substrate or a dielectric would narrow the gap, and make donors and acceptors shallower. A carrier spreads over the cell if its mean weight on the outer half of the atoms is over 60% of that on all. A charge that is only such a carrier isn't counted, and a method that doesn't hold a charge has no value for its levels. A defect that is positive at mid-gap acts as a donor, and one that is negative as an acceptor, while a neutral one may still be a deep trap. There two charges are given where a level lies within 0.1 eV, and a neutral defect's spread carrier counts as given up. The screening length is 2π times the in-plane polarisability. One-electron levels are Kohn–Sham eigenvalues above that method's valence band, aligned by the far atoms with no charge correction. They're among the ten bands on either side of the last filled one, less those that spread over the cell. Without spin or spin–orbit coupling each holds two electrons. HSE06's solid reservoirs have r²SCAN+rVV10's cells, which are scaled to its own minimum unless they hold layers, chains or molecules. In a limit that is rich in one of the host's elements, the monolayer sets the other's, and no further compound is considered. A method in which the monolayer is unstable against its elements has no such limits. Heights count from the bent sheet, and nearest atoms are in Å from the defect's middle, with z along the normal. Moments are Hirshfeld's. A small v is a vacancy.", "notes": ["Si_Mo–O_Te(+1) has opposed moments in HSE06, which favours them, so it may be a broken-symmetry stand-in for the true spin state. Its largest moment is 0.8 μB there, and 0.5 in r²SCAN+rVV10.", "Si_Mo–O_Te(0) is counted, in r²SCAN+rVV10 and the runs that start from it, with a net spin of 2 μB.", "Si_Mo–O_Te(0) has another spin within 0.05 eV in HSE06, so its spin is undecided.", "Si_Mo–O_Te(0) has opposed moments in HSE06, which favours them, so it may be a broken-symmetry stand-in for the true spin state. Its largest moment is 0.7 μB there, and 0.7 in r²SCAN+rVV10.", "Si_Mo–O_Te(-1) has opposed moments in HSE06, which favours them, so it may be a broken-symmetry stand-in for the true spin state. Its largest moment is 0.9 μB there, and 0.8 in r²SCAN+rVV10.", "Si_Mo–O_Te(-2) has opposed moments in HSE06, which favours them, so it may be a broken-symmetry stand-in for the true spin state. Its largest moment is 0.8 μB there, and 0.0 in r²SCAN+rVV10, where a search found a state only 11 meV lower, probably with moments.", "In HSE06 the level to the charge +2 lies well inside the valence band, and isn't listed.", "In HSE06 the charge +1 is stable over less than 0.15 eV, which is within the method's error.", "In the screened hybrid the charge -2 is stable over less than 0.15 eV, which is within the method's error."], "host_values": {"lattice_constants_Å": {"HSE06": [3.512], "r²SCAN+rVV10": [3.54], "rev-vdW-DF2": [3.538]}, "bonds_in_HSE06_Å": {"Mo–Te": [2.7]}, "band_gap_eV": {"HSE06": 1.57, "screened hybrid": 1.9, "r²SCAN+rVV10": 1.17, "rev-vdW-DF2": 1.11, "r²SCAN+rVV10 with spin–orbit coupling": 1.04, "G₀W₀ from r²SCAN, on HSE06's structure": 1.67}, "valence_band_from_the_vacuum_eV": {"HSE06": -5.22, "screened hybrid": -5.4, "r²SCAN+rVV10": -5.08, "rev-vdW-DF2": -5.08, "r²SCAN+rVV10 with spin–orbit coupling": -4.95}, "static_screening_length_in_r²SCAN+rVV10_Å": 67.6, "carriers_trapped_by_the_perfect_sheet": {"about": "In the same cells and methods, the sheet with no defect was searched for a pair of holes or of electrons that traps itself, from joined atoms and broken bonds, and in HSE06 for a single carrier, from a few distortions. A positive depth means that they are lower trapped than in the band, and a negative one that the state is metastable. No barrier to trapping was calculated, and none of this was checked against a measurement.", "states": [{"carriers": "an electron", "structure_in_HSE06": "No bond is made or broken. The largest moment is 0.78 μB, on Mo.", "transition": "(0/-1)", "below_the_conduction_band_eV": {"HSE06": -0.06, "screened hybrid": 0.02}}, {"carriers": "two electrons", "structure_in_HSE06": "No bond is made or broken. The largest moment is 0.80 μB, on Mo.", "transition": "(0/-2)", "below_the_conduction_band_eV": {"HSE06": -0.33, "screened hybrid": -0.24}}]}, "formation_energy_eV_per_formula_unit": {"HSE06": -1.0, "r²SCAN+rVV10": -0.66, "rev-vdW-DF2": -0.53}}, "formation_energy_when_neutral_eV": {"caution": "Some of these results are doubtful; see the notes after them.", "from diamond-structure Si, O₂ gas, bcc Mo and solid Te (P3_121)": {"HSE06": 1.11, "r²SCAN+rVV10": 0.6, "rev-vdW-DF2": 0.5}, "on the two limits": "They are lower bounds, since a guest's own compounds with the host's elements may form first, which can raise them by several eV.", "Mo-rich, with Si from diamond-structure Si and O from O₂ gas": {"HSE06": 0.61, "r²SCAN+rVV10": 0.27, "rev-vdW-DF2": 0.24}, "Te-rich, with Si from diamond-structure Si and O from O₂ gas": {"HSE06": 0.11, "r²SCAN+rVV10": -0.06, "rev-vdW-DF2": -0.03}, "notes_on_the_results": {"caution": ["At the charge 0, r²SCAN+rVV10 has another shape or spin than HSE06, and rev-vdW-DF2 starts from that."]}}, "energy_to_part_it_into_its_two_neutral_defects_eV": {"HSE06": 0.58, "r²SCAN+rVV10": 0.47, "rev-vdW-DF2": 0.39}, "charge_with_the_Fermi_level_at_mid_gap": {"HSE06": "0 or -1", "screened hybrid": "0 or -1", "r²SCAN+rVV10": "0 or -1", "rev-vdW-DF2": "0 or -1"}, "charges_stable_within_the_gap": {"HSE06": [1, 0, -1], "screened hybrid": [1, 0, -1, -2]}, "charge_transition_levels": [{"transition": "(+1/0)", "caution": "Some of these results are doubtful; see the notes after them.", "from_the_vacuum_eV": {"HSE06": -5.13, "screened hybrid": -5.09, "r²SCAN+rVV10": -5.14, "rev-vdW-DF2": -5.12, "r²SCAN+rVV10 with spin–orbit coupling": -5.11}, "above_the_valence_band_eV": {"HSE06": 0.09, "screened hybrid": 0.31, "r²SCAN+rVV10": -0.07, "rev-vdW-DF2": -0.04, "r²SCAN+rVV10 with spin–orbit coupling": -0.16}, "below_the_conduction_band_eV": {"HSE06": 1.48, "screened hybrid": 1.59, "r²SCAN+rVV10": 1.24, "rev-vdW-DF2": 1.14, "r²SCAN+rVV10 with spin–orbit coupling": 1.2}, "notes_on_the_results": {"caution": ["At the charge 0, r²SCAN+rVV10 has another shape or spin than HSE06, and rev-vdW-DF2 starts from that."]}}, {"transition": "(0/-1)", "caution": "Some of these results are doubtful; see the notes after them.", "from_the_vacuum_eV": {"HSE06": -4.52, "screened hybrid": -4.46, "r²SCAN+rVV10": -4.49, "rev-vdW-DF2": -4.55, "r²SCAN+rVV10 with spin–orbit coupling": -4.47}, "above_the_valence_band_eV": {"HSE06": 0.7, "screened hybrid": 0.94, "r²SCAN+rVV10": 0.58, "rev-vdW-DF2": 0.53, "r²SCAN+rVV10 with spin–orbit coupling": 0.48}, "below_the_conduction_band_eV": {"HSE06": 0.87, "screened hybrid": 0.96, "r²SCAN+rVV10": 0.59, "rev-vdW-DF2": 0.58, "r²SCAN+rVV10 with spin–orbit coupling": 0.56}, "notes_on_the_results": {"caution": ["At the charge 0, r²SCAN+rVV10 has another shape or spin than HSE06, and rev-vdW-DF2 starts from that."]}}, {"transition": "(-1/-2)", "from_the_vacuum_eV": {"HSE06": -3.62, "screened hybrid": -3.59, "r²SCAN+rVV10": -3.62, "rev-vdW-DF2": -3.73, "r²SCAN+rVV10 with spin–orbit coupling": -3.6}, "above_the_valence_band_eV": {"HSE06": 1.6, "screened hybrid": 1.81, "r²SCAN+rVV10": 1.46, "rev-vdW-DF2": 1.35, "r²SCAN+rVV10 with spin–orbit coupling": 1.35}, "below_the_conduction_band_eV": {"HSE06": -0.03, "screened hybrid": 0.09, "r²SCAN+rVV10": -0.29, "rev-vdW-DF2": -0.24, "r²SCAN+rVV10 with spin–orbit coupling": -0.31}, "notes_on_the_results": {"caution": ["In HSE06 and the screened hybrid the perfect sheet's own level for trapped electrons is deeper than this one or within 0.2 eV of it, so in this step the defect holds them little better, if at all."]}}], "agreement_of_the_methods": "HSE06, r²SCAN+rVV10 and rev-vdW-DF2 agree on the sign of the formation energy from the elements, and span 0.61 eV, or 55% of the largest. HSE06, screened hybrid, r²SCAN+rVV10 and rev-vdW-DF2 agree on its charge at mid-gap, though a level lies close to there. From the vacuum, the 4 functionals' (+1/0) levels span 0.05 eV, or 3% of HSE06's gap. From the vacuum, the 4 functionals' (0/-1) levels span 0.09 eV, or 6% of HSE06's gap. From the vacuum, the 4 functionals' (-1/-2) levels span 0.14 eV, or 9% of HSE06's gap.", "states": [{"charge": 1, "method": "HSE06", "net_spin_μB": 1, "structure": "One Si lies 0.29 Å along the normal and 0.83 Å sideways from a site of Mo, with 1 O at 1.73 Å, 4 Te at 2.61 (×2), 2.68 and 2.80 Å and 2 Mo at 2.67 and 2.96 Å. From it, that site's other neighbours are 1 Te at 3.81 Å. One O lies 1.09 Å inwards and 0.12 Å sideways from a site of Te, with 1 Si at 1.73 Å and 2 Mo at 2.09 and 2.18 Å. The two sites are 2.71 Å apart. The sheet bends by 0.2 Å across the cell. The Si and the O are 1.73 Å apart.", "largest_moments_μB": ["Mo -0.75", "Mo 0.54", "Te 0.53", "Mo 0.43", "Mo -0.38", "Mo 0.17", "Mo 0.13"], "Bader_charges_e": ["Si +1.27", "O -1.42"], "one_electron_levels_in_the_gap_eV": {"HSE06": ["0.90: up, empty, 69% on Mo, 28% on Te", "1.36: up, empty, 73% on Mo, 26% on Te", "0.56: down, empty, 53% on Te, 42% on Mo", "0.80: down, empty, 57% on Mo, 41% on Te", "1.26: down, empty, 65% on Mo, 34% on Te"], "r²SCAN+rVV10 with spin–orbit coupling": ["0.16: empty", "0.31: empty", "0.38: empty", "0.84: empty"]}, "charge_correction_eV": 0.63, "nearest_atoms": ["Si -0.27 -0.66 -0.40", "O 0.27 0.66 0.58", "Mo 1.85 1.79 -0.20", "Mo -1.40 1.76 -0.29", "Te 1.87 -2.17 -1.37", "Te -1.22 -2.16 1.52", "Te 0.29 0.96 -2.36", "Te -1.55 -2.39 -2.00", "Te 2.23 -2.40 1.89", "Mo -3.18 -1.15 -0.18", "Te 3.62 0.83 1.73", "Te -3.08 0.81 1.64", "Te 1.96 3.73 1.68", "Te -1.43 3.70 1.62", "Mo -1.50 -4.36 -0.07", "Mo 3.94 -1.28 0.11", "Mo 2.14 -4.44 0.09", "Te -3.25 0.83 -2.00"], "next_states_found": [{"higher_by_eV": {"HSE06": 0.1}, "net_spin_μB": 1, "structure": "One Si lies 0.24 Å along the normal and 0.82 Å sideways from a site of Mo, with 1 O at 1.70 Å, 4 Te at 2.67 (×2), 2.71 and 2.77 Å and 2 Mo at 2.68 and 2.99 Å. From it, that site's other neighbours are 1 Te at 3.77 Å. One O lies 0.80 Å inwards and 0.05 Å sideways from a site of Te, with 1 Si at 1.70 Å and 2 Mo at 2.16 and 2.18 Å. The two sites are 2.71 Å apart. The Si and the O are 1.70 Å apart. Its moments are opposed (a broken-symmetry state), so this isn't a true gap between multiplets."}, {"higher_by_eV": {"HSE06": 0.12}, "net_spin_μB": 1, "structure": "One Si lies 0.67 Å along the normal and 0.37 Å sideways from a site of Mo, with 1 O at 1.65 Å and 3 Te at 2.54 (×2) and 2.59 Å. From it, that site's other neighbours are 2 Te at 3.46 and 3.57 Å. One O lies 0.93 Å inwards and 0.16 Å sideways from a site of Te, with 1 Si at 1.65 Å and 2 Mo at 2.15 and 2.25 Å. The two sites are 2.70 Å apart. The sheet bends by 0.2 Å across the cell. The Si and the O are 1.65 Å apart. Its moments are opposed (a broken-symmetry state), so this isn't a true gap between multiplets."}]}, {"charge": 0, "method": "HSE06", "net_spin_μB": 0, "structure": "One Si lies 0.30 Å along the normal and 0.81 Å sideways from a site of Mo, with 1 O at 1.73 Å, 4 Te at 2.60 (×2), 2.68 and 2.75 Å and 2 Mo at 2.69 and 3.01 Å. From it, that site's other neighbours are 1 Te at 3.78 Å. One O lies 1.10 Å inwards and 0.09 Å sideways from a site of Te, with 1 Si at 1.73 Å and 2 Mo at 2.09 and 2.17 Å. The two sites are 2.71 Å apart. The sheet bends by 0.2 Å across the cell. The Si and the O are 1.73 Å apart.", "largest_moments_μB": ["Mo 0.73", "Mo -0.65", "Te -0.47", "Mo 0.40", "Mo 0.36", "Mo -0.14", "Mo -0.12"], "Bader_charges_e": ["Si +1.27", "O -1.42"], "one_electron_levels_in_the_gap_eV": {"HSE06": ["0.75: up, empty, 57% on Te, 41% on Mo", "1.30: up, empty, 64% on Mo, 34% on Te", "0.98: down, empty, 68% on Mo, 28% on Te"], "r²SCAN+rVV10 with spin–orbit coupling": ["0.03: filled", "0.34: empty", "0.55: empty", "0.78: empty"]}, "nearest_atoms": ["Si -0.25 -0.67 -0.41", "O 0.25 0.67 0.57", "Mo 1.84 1.78 -0.22", "Mo -1.42 1.75 -0.30", "Te 1.84 -2.17 -1.38", "Te -1.22 -2.14 1.50", "Te 0.27 0.96 -2.38", "Te -1.56 -2.39 -2.00", "Te 2.19 -2.40 1.90", "Mo -3.22 -1.17 -0.18", "Te 3.61 0.81 1.73", "Te -3.10 0.80 1.62", "Te 1.95 3.71 1.67", "Te -1.44 3.68 1.62", "Mo -1.52 -4.35 -0.06", "Mo 3.89 -1.29 0.10", "Mo 2.13 -4.40 0.11", "Te -3.27 0.80 -1.99", "Mo 0.27 4.79 -0.14"], "next_states_found": [{"higher_by_eV": {"HSE06": 0.01}, "net_spin_μB": 2, "structure": "One Si lies 0.31 Å along the normal and 0.79 Å sideways from a site of Mo, with 1 O at 1.73 Å, 4 Te at 2.59, 2.61, 2.70 and 2.73 Å and 2 Mo at 2.71 and 3.02 Å. From it, that site's other neighbours are 1 Te at 3.81 Å. One O lies 1.11 Å inwards and 0.11 Å sideways from a site of Te, with 1 Si at 1.73 Å and 2 Mo at 2.09 and 2.17 Å. The two sites are 2.70 Å apart. The sheet bends by 0.2 Å across the cell. The Si and the O are 1.73 Å apart."}, {"higher_by_eV": {"HSE06": 0.11}, "net_spin_μB": 2, "structure": "One Si lies 0.28 Å along the normal and 0.79 Å sideways from a site of Mo, with 1 O at 1.70 Å, 4 Te at 2.67 (×2) and 2.72 (×2) Å and 2 Mo at 2.72 and 3.05 Å. From it, that site's other neighbours are 1 Te at 3.77 Å. One O lies 0.78 Å inwards and 0.07 Å sideways from a site of Te, with 1 Si at 1.70 Å and 2 Mo at 2.15 and 2.19 Å. The two sites are 2.71 Å apart. The sheet bends by 0.1 Å across the cell. The Si and the O are 1.71 Å apart."}]}, {"charge": -1, "method": "HSE06", "net_spin_μB": 1, "structure": "One Si lies 0.32 Å along the normal and 0.78 Å sideways from a site of Mo, with 1 O at 1.73 Å, 4 Te at 2.60 (×2) and 2.71 (×2) Å and 2 Mo at 2.72 and 3.05 Å. From it, that site's other neighbours are 1 Te at 3.77 Å. One O lies 1.11 Å inwards and 0.10 Å sideways from a site of Te, with 1 Si at 1.73 Å and 2 Mo at 2.10 and 2.16 Å. The two sites are 2.70 Å apart. The sheet bends by 0.2 Å across the cell. The Si and the O are 1.72 Å apart.", "largest_moments_μB": ["Mo 0.88", "Mo 0.62", "Mo -0.52", "Mo -0.49", "Te 0.38", "Mo 0.17", "Mo -0.08"], "Bader_charges_e": ["Si +1.32", "O -1.43"], "one_electron_levels_in_the_gap_eV": {"HSE06": ["0.12: up, filled, 68% on Mo, 29% on Te", "0.20: down, filled, 49% on Te, 48% on Mo", "1.04: down, empty, 56% on Te, 42% on Mo"], "r²SCAN+rVV10 with spin–orbit coupling": ["0.01: filled", "0.06: filled", "0.11: filled", "0.16: filled", "0.62: empty"]}, "charge_correction_eV": 0.65, "nearest_atoms": ["Si -0.23 -0.67 -0.43", "O 0.23 0.67 0.55", "Mo 1.80 1.84 -0.20", "Mo -1.42 1.77 -0.30", "Te 1.81 -2.16 -1.39", "Te -1.21 -2.13 1.48", "Te 0.25 0.98 -2.38", "Te -1.58 -2.38 -2.03", "Te 2.17 -2.38 1.92", "Mo -3.23 -1.17 -0.19", "Te 3.56 0.82 1.72", "Te -3.11 0.80 1.61", "Te -1.45 3.70 1.61", "Te 1.93 3.76 1.69", "Mo -1.52 -4.35 -0.07", "Mo 3.88 -1.33 0.14", "Mo 2.09 -4.39 0.10", "Te -3.28 0.82 -1.99", "Te 3.73 0.69 -1.72"], "next_states_found": [{"higher_by_eV": {"HSE06": 0.11}, "net_spin_μB": 1, "structure": "One Si lies 0.63 Å along the normal and 0.36 Å sideways from a site of Mo, with 1 O at 1.64 Å and 3 Te at 2.53 and 2.55 (×2) Å. From it, that site's other neighbours are 2 Te at 3.51 Å. One O lies 0.97 Å inwards and 0.15 Å sideways from a site of Te, with 1 Si at 1.64 Å and 2 Mo at 2.17 and 2.21 Å. The two sites are 2.71 Å apart. The sheet bends by 0.2 Å across the cell. The Si and the O are 1.63 Å apart. Its moments are opposed (a broken-symmetry state), so this isn't a true gap between multiplets."}, {"higher_by_eV": {"HSE06": 0.25}, "net_spin_μB": 3, "structure": "One Si lies 0.33 Å along the normal and 0.75 Å sideways from a site of Mo, with 1 O at 1.72 Å, 4 Te at 2.59, 2.61 and 2.71 (×2) Å and 2 Mo at 2.74 and 3.05 Å. From it, that site's other neighbours are 1 Te at 3.82 Å. One O lies 1.13 Å inwards and 0.13 Å sideways from a site of Te, with 1 Si at 1.72 Å and 2 Mo at 2.11 and 2.17 Å. The two sites are 2.71 Å apart. The sheet bends by 0.2 Å across the cell. The Si and the O are 1.72 Å apart."}]}, {"charge": -2, "method": "HSE06", "net_spin_μB": 0, "structure": "One Si lies 0.28 Å along the normal and 0.74 Å sideways from a site of Mo, with 1 O at 1.72 Å, 4 Te at 2.58, 2.63, 2.67 and 2.72 Å and 2 Mo at 2.74 and 3.10 Å. From it, that site's other neighbours are 1 Te at 3.79 Å. One O lies 1.10 Å inwards and 0.10 Å sideways from a site of Te, with 1 Si at 1.72 Å and 2 Mo at 2.10 and 2.16 Å. The two sites are 2.70 Å apart. The sheet bends by 0.2 Å across the cell. The Si and the O are 1.72 Å apart.", "largest_moments_μB": ["Mo 0.82", "Mo -0.74", "Mo -0.53", "Mo 0.50", "Mo 0.15", "Mo 0.10", "Mo -0.10"], "Bader_charges_e": ["Si +1.34", "O -1.43"], "one_electron_levels_in_the_gap_eV": {"HSE06": ["0.00: up, filled, 58% on Mo, 35% on Te", "0.23: up, filled, 67% on Mo, 29% on Te", "0.40: up, filled, 72% on Te, 25% on Mo", "0.16: down, filled, 62% on Mo, 35% on Te", "0.23: down, filled, 51% on Mo, 46% on Te", "0.59: down, filled, 57% on Te, 41% on Mo"], "r²SCAN+rVV10 with spin–orbit coupling": ["0.09 (×2): filled", "0.26 (×2): filled", "0.43 (×2): filled"]}, "charge_correction_eV": 2.61, "nearest_atoms": ["Si -0.22 -0.68 -0.38", "O 0.22 0.68 0.57", "Mo 1.79 1.85 -0.21", "Mo -1.43 1.77 -0.29", "Te 1.80 -2.14 -1.34", "Te -1.26 -2.14 1.48", "Te 0.24 0.97 -2.37", "Te -1.61 -2.37 -2.00", "Te 2.20 -2.37 2.01", "Mo -3.28 -1.17 -0.18", "Te 3.54 0.82 1.70", "Te -3.13 0.80 1.62", "Te -1.47 3.70 1.62", "Te 1.91 3.76 1.68", "Mo -1.58 -4.33 -0.06", "Mo 2.10 -4.38 0.11", "Mo 3.91 -1.32 0.10", "Te -3.29 0.82 -1.98"], "next_states_found": [{"higher_by_eV": {"HSE06": 0.1}, "net_spin_μB": 0, "structure": "One Si lies 0.58 Å along the normal and 0.36 Å sideways from a site of Mo, with 1 O at 1.65 Å and 3 Te at 2.54 Å. From it, that site's other neighbours are 2 Te at 3.45 and 3.55 Å. One O lies 0.98 Å inwards and 0.14 Å sideways from a site of Te, with 1 Si at 1.65 Å and 2 Mo at 2.16 and 2.21 Å. The two sites are 2.71 Å apart. The sheet bends by 0.2 Å across the cell. The Si and the O are 1.66 Å apart. Its moments are opposed (a broken-symmetry state), so this isn't a true gap between multiplets."}, {"higher_by_eV": {"HSE06": 0.12}, "net_spin_μB": 0, "structure": "One Si lies 0.27 Å along the normal and 0.73 Å sideways from a site of Mo, with 1 O at 1.72 Å, 4 Te at 2.58, 2.62, 2.66 and 2.72 Å and 2 Mo at 2.73 and 3.12 Å. From it, that site's other neighbours are 1 Te at 3.73 Å. One O lies 1.10 Å inwards and 0.10 Å sideways from a site of Te, with 1 Si at 1.72 Å and 2 Mo at 2.11 and 2.15 Å. The two sites are 2.70 Å apart. The sheet bends by 0.2 Å across the cell. The Si and the O are 1.72 Å apart."}]}], "lowest_neutral_shapes_of_the_search": [{"method": "r²SCAN+rVV10, roughly, in the small cell", "above_the_lowest_eV": 0.0, "net_spin_μB": 2, "structure": "One Si lies 0.28 Å along the normal and 0.85 Å sideways from a site of Mo, with 1 O at 1.71 Å, 2 Mo at 2.68 and 3.04 Å and 4 Te at 2.72 Å. From it, that site's other neighbours are 1 Te at 3.79 Å. One O lies 0.76 Å inwards and 0.07 Å sideways from a site of Te, with 1 Si at 1.71 Å and 2 Mo at 2.16 and 2.19 Å. The two sites are 2.72 Å apart. The Si and the O are 1.72 Å apart."}, {"method": "r²SCAN+rVV10, roughly, in the small cell", "above_the_lowest_eV": 0.01, "net_spin_μB": 2, "structure": "One Si lies 0.68 Å along the normal and 0.38 Å sideways from a site of Mo, with 1 O at 1.66 Å and 3 Te at 2.53 and 2.59 (×2) Å. From it, that site's other neighbours are 2 Te at 3.48 and 3.58 Å. One O lies 0.91 Å inwards and 0.16 Å sideways from a site of Te, with 1 Si at 1.66 Å and 2 Mo at 2.19 and 2.22 Å. The two sites are 2.72 Å apart. The Si and the O are 1.66 Å apart."}, {"method": "r²SCAN+rVV10, roughly, in the small cell", "above_the_lowest_eV": 0.02, "net_spin_μB": 2, "structure": "One Si lies 0.27 Å along the normal and 0.84 Å sideways from a site of Mo, with 1 O at 1.73 Å, 4 Te at 2.63 (×2) and 2.73 (×2) Å and 2 Mo at 2.68 and 3.02 Å. From it, that site's other neighbours are 1 Te at 3.83 Å. One O lies 1.07 Å inwards and 0.10 Å sideways from a site of Te, with 1 Si at 1.73 Å and 2 Mo at 2.10 and 2.18 Å. The two sites are 2.71 Å apart. The Si and the O are 1.74 Å apart."}], "run_times": ["r²SCAN+rVV10 single point in our DFT code (36 atoms): 14 s on 4 vCPUs (AMD EPYC).", "r²SCAN+rVV10 rough relaxations of the search, up to eight in turn, in our DFT code, 21 runs (36 atoms): 91 to 1,638 s each on 4 vCPUs (AMD EPYC 9755).", "relaxations with a learned potential, and not DFT (36 atoms): 12 s on one shared H100.", "r²SCAN+rVV10 single point in our DFT code, 7 runs (108 atoms): 46 to 470 s each on 16 vCPUs (AMD EPYC, AMD EPYC 9755).", "r²SCAN+rVV10 relaxation in our DFT code, 21 runs (108 atoms): 231 to 1,003 s each on 16 vCPUs (AMD EPYC 9755, Intel Xeon 6975P-C, Intel Xeon Platinum 8259CL).", "HSE06 single point in our DFT code (108 atoms): 408 s on 16 vCPUs (AMD EPYC).", "HSE06 relaxation in our DFT code, 25 runs (108 atoms): 19 to 62 s each on one H100.", "HSE06 search for a lower electronic state in our DFT code, 8 runs (108 atoms): 82 to 417 s each on one H100.", "r²SCAN+rVV10 search for a lower electronic state in our DFT code, 7 runs (108 atoms): 1,114 to 3,318 s each on 16 vCPUs (AMD EPYC 9755).", "screened hybrid single point in our DFT code (108 atoms): 43 s on one H200.", "screened hybrid single point with a search for a lower electronic state in our DFT code, 5 runs (108 atoms): 187 to 294 s each on one H100.", "rev-vdW-DF2 single point in our DFT code (108 atoms): 52 s on 16 vCPUs (AMD EPYC).", "rev-vdW-DF2 relaxation with a search for a lower electronic state in our DFT code, 5 runs (108 atoms): 266 to 1,241 s each on 16 vCPUs (AMD EPYC 9755).", "r²SCAN+rVV10 spin–orbit single point in our DFT code (108 atoms): 17 s on one H100.", "r²SCAN+rVV10 spin–orbit single point with a search for a lower electronic state in our DFT code, 5 runs (108 atoms): 32 to 180 s each on one H100.", "r²SCAN+rVV10 search for a lower electronic state in our DFT code, in which at least one calculation stopped for want of memory, 2 runs (108 atoms): 650 to 786 s each on 16 vCPUs (AMD EPYC 9755).", "r²SCAN+rVV10 search for a lower electronic state in our DFT code, 2 runs (108 atoms): 49 to 57 s each on one H100."]}